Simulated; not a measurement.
{"formula": "CaLa2InN", "space_group": "P4/mmm", "property": "Bader charges", "method": {"name": "r²SCAN+rVV10, with Bader's analysis of the density", "program": "our DFT code", "known_error": "In our tests on over 100 crystals, our DFT code's and VASP's mean charges of an element differed by 0.01 e in the median, and by about 0.3 e at most, in perchlorates, where our DFT code's match a calculation with all the electrons."}, "notes": ["A Bader charge is not an oxidation state: in a salt it's usually smaller, and in an alloy it also counts how the atoms share the space.", "Our own script averages the atoms' charges, and gives any maximum of the density on a bond between two like atoms of a non-metal or metalloid to those atoms.", "Electrons between the atoms, as in an electride, count as an atom's unless the density has a maximum there."], "structure": {"cell": {"a": 5.11, "c": 4.942}, "sites": [["Ca", "1a", 0, 0, 0], ["La", "2e", 0, 0.5, 0.5], ["In", "1c", 0.5, 0.5, 0], ["N", "1b", 0, 0, 0.5]], "relaxed_in": "r²SCAN+rVV10", "starting_structure": "a calculated one from the Alexandria database"}, "values": {"mean_charges_e": {"Ca": 1.32, "La": 1.35, "In": -2.13, "N": -1.89}, "mean_basin_volumes_Å3": {"Ca": 15.0, "La": 24.9, "In": 47.4, "N": 16.8}}, "ground_state": {"method": "r²SCAN+rVV10", "program": "our DFT code", "energy_above_hull_meV_per_atom": 0, "magnetic_order": "none"}, "run_times": {"this_property": ["Our DFT code, r²SCAN+rVV10 single point with Bader charges (5 atoms, 686 k-points): 14 s on 4 vCPUs (AMD EPYC)."]}}